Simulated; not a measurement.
{"formula": "Ca3Ni7Al2", "space_group": "R-3m", "property": "relaxed structure and formation energy", "method": {"name": "r²SCAN", "program": "dft", "known_error": "On alloys and other crystals with few anions or none in our tests, it missed measured formation enthalpies by 0.05 eV per atom and volumes by 1.5% on average. Its competing phases and elements may have used any of our builds. Put on one zero, their energies agreed within 0.13 meV per atom in nine of ten, but about one magnetic run in fifty ended in another state."}, "notes": ["A learned potential took the relaxation's first steps, and DFT finished it. No distortion of lower symmetry was looked for, except any that an order of spins or orbitals brings, so the crystal may be unstable against one.", "The hull is built from a list of measured and predicted phases of these elements, in the same method. Most of those were relaxed by a learned potential and then loosely by DFT, which in a few left the potential's cell as it was.", "In our tests the cohesive energies of 22 transition metals missed by 0.4 eV per atom on average, and a compound carries its elements' errors in proportion.", "The states at the Fermi level are averaged over about 0.1 eV.", "A label such as Ca1 counts that element's sites, in the structure's order.", "The formation energy is relative to fcc Ca, ferromagnetic fcc Ni and fcc Al.", "Our list of phases has no other structure of this formula, so none was compared."], "structure": {"cell": {"a": 5.165, "c": 23.369}, "sites": [["Ca", "3a", 0, 0, 0], ["Ca", "6c", 0, 0, 0.1404], ["Ni", "3b", 0, 0, 0.5], ["Ni", "18h", 0.1625, 0.8375, 0.4142], ["Al", "6c", 0, 0, 0.3317]], "relaxed_in": "r²SCAN", "before_relaxation": {"source": "a calculated one from the Alexandria database", "space_group": "R-3m", "cell": {"a": 5.213, "c": 23.626}, "sites": [["Ca", "3a", 0, 0, 0], ["Ca", "6c", 0, 0, 0.1403], ["Ni", "3b", 0, 0, 0.5], ["Ni", "18h", 0.1631, 0.8369, 0.4139], ["Al", "6c", 0, 0, 0.3319]]}}, "values": {"formation_energy_eV_per_atom": -0.294, "energy_above_hull_meV_per_atom": 20, "cohesive_energy_eV_per_atom": 4.13, "band_gap_eV": 0.0, "states_at_fermi_level_per_eV_per_atom": 0.65, "unenhanced_sommerfeld_coefficient_mJ_per_K2_per_mol_of_atoms": 1.53, "density_g_per_cm3": 5.4, "volume_Å3_per_atom": 15.0, "magnetic_order": "none", "dimensions_of_bonding": 3, "is_polar": false, "nearest_neighbours_Å": {"Ni–Al": 2.4, "Ni–Ni": 2.48, "Ca–Ni": 2.93, "Ca–Al": 2.98}, "neighbours": {"Ca1": "6 Al at 2.98 Å, 12 Ni at 3.20 Å and 2 Ca at 3.28 Å", "Ca2": "12 Ni (6 at 2.93, 3 at 3.03 and 3 at 3.04 Å) and 4 Ca (3 at 3.22 and 1 at 3.28 Å)", "Ni1": "6 Ni at 2.48 Å and 6 Ca at 3.04 Å [icosahedron]", "Ni2": "2 Al at 2.40 and 2.41 Å, 5 Ni (1 at 2.48, 2 at 2.52 and 2 at 2.65 Å) and 5 Ca (2 at 2.93, 1 at 3.03 and 2 at 3.20 Å) [icosahedron]", "Al": "6 Ni (3 at 2.40 and 3 at 2.41 Å), 3 Ca at 2.98 Å and 3 Al at 2.98 Å"}, "lowest_mixture_of_other_formulas": [{"formula": "Ni2Al", "space_group": "Pmma", "share_of_atoms": 0.5, "formation_energy_eV_per_atom": -0.515, "structure_is_by_analogy": true}, {"formula": "CaNi", "space_group": "R-3m", "share_of_atoms": 0.5, "formation_energy_eV_per_atom": -0.114, "structure_is_from": "Alexandria"}], "energy_above_that_mixture_meV_per_atom": 20}, "notes_on_the_results": {"notes": ["The relaxed crystal is itself among the listed phases, one from Alexandria.", "No lower state came from starting with parallel or opposed spins. The first, coarse run had moments, which died in the relaxation."]}, "run_times": {"relaxation_and_ground_state": ["The learned potential PET-OMat, first guess at the structure, which DFT may not use (12 atoms): 8 s on 4 vCPUs (AMD EPYC).", "r²SCAN single point, 7 runs (12 atoms): from 9 s (256 k-points, light settings) to 23 s (196 k-points, spin-polarised, light settings) on 4 vCPUs (AMD EPYC), summing to 1.8 min.", "r²SCAN single point, 3 runs (24 atoms, spin-polarised, light settings): from 18 s (98 k-points) to 40 s (128 k-points) on 16 vCPUs (AMD EPYC), summing to 91 s.", "r²SCAN relaxation, 2 runs (12 atoms, 196 k-points, spin-polarised, 5 steps): 17 s each on 16 vCPUs (AMD EPYC).", "r²SCAN single point with band energies (12 atoms, 256 k-points, bands at 150 k-points): 14 s on 16 vCPUs (AMD EPYC).", "Together these used 45 vCPU-minutes."]}}